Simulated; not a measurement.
{"formula": "BaMgSn3", "space_group": "I-4m2", "property": "electric field gradients and quadrupole couplings", "method": {"name": "r²SCAN", "program": "dft", "known_error": "In our tests on 74 crystals, 83 quadrupole couplings of various elements lay typically 10% from the measured ones, and within 25% four times in five, though small ones can be far off."}, "notes": ["The gradients are for atoms at rest. Vzz is the tensor's principal value of largest size. A coupling is the size of eQVzz/h, for the isotope's tabulated quadrupole moment Q (Stone, IAEA, INDC(NDS)-0833, 2021). A site's number counts its element's sites in the structure's order.", "Spin–orbit coupling is left out, which can move the gradients at and beside Sn. In our tests it moved some heavy elements' by next to nothing, and Bi's in Bi₂Se₃ by over half.", "The remaining notes are on the crystal's structure and ground state.", "r²SCAN puts grey tin, the reference for Sn, about 0.1 eV per atom too far below white tin, the metal (against the real difference in Mehl et al., arXiv:2010.07168). So a metal's formation energy can be about 0.1 eV too high for each Sn atom, as our fit to measured intermetallics also finds, with a wide scatter. That changes its energy above the hull only where elemental Sn is a competing phase."], "caution": "Some of these results are doubtful; see the notes after them.", "values": {"sites": {"Ba": {"Vzz_1e21_V_per_m2": 2.9, "asymmetry": 0.0, "isotope": "137Ba", "quadrupole_coupling_size_MHz": 16.5, "highest_NQR_line_MHz": 8.26}, "Mg": {"Vzz_1e21_V_per_m2": -0.49, "asymmetry": 0.01, "Vzz_axis": "along c", "isotope": "25Mg", "quadrupole_coupling_size_MHz": 2.37, "highest_NQR_line_MHz": 0.71}, "Sn1": {"Vzz_1e21_V_per_m2": -1.91, "asymmetry": 0.0}, "Sn2": {"Vzz_1e21_V_per_m2": -21.1, "asymmetry": 0.09}}}, "structure": {"cell": {"a": 4.909, "c": 13.046}, "sites": [["Ba", "2a", 0, 0, 0], ["Mg", "2c", 0, 0.5, 0.25], ["Sn", "2d", 0, 0.5, 0.75], ["Sn", "4e", 0, 0, 0.3827]], "relaxed_in": "r²SCAN", "starting_structure": "a calculated one from the Alexandria database"}, "ground_state": {"method": "r²SCAN", "program": "dft", "energy_above_hull_meV_per_atom": 62, "magnetic_order": "none"}, "notes_on_the_results": {"notes": ["At Ba, Sn1 and Sn2, a coarser mesh of k-points may change the gradient by up to a quarter, or by 0.04 × 10²¹ V/m² where it is small.", "The remaining notes are on the crystal's structure and ground state.", "The crystal's relaxation began in space group C2 with 5 atoms in the primitive cell, and ended within 0.03 Å of the higher symmetry of space group I-4m2."]}, "run_times": {"this_property": ["r²SCAN single point with electric field gradients, 2 runs (5 atoms): 20 s (1,350 k-points) and 25 s (2,640 k-points) on 16 vCPUs (AMD EPYC)."]}}